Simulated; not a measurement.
{"formula": "Ca2GeO4", "space_group": "Pnma", "property": "pair of antisites", "of": {"defect": "Ca and Ge on each other's sites", "charge": 0}, "method": {"name": "r²SCAN supercell, relaxed in a fixed cell", "program": "dft", "known_error": "It wasn't checked against measurement; in seven tests a larger cell changed it by up to 0.34 eV, and may change it by more where the two atoms aren't neighbours or leave their sites."}, "notes": ["Two nearby atoms of unlike elements, from among Ca and Ge, were exchanged in a supercell of 112 atoms that repeats every 12.5 Å, and all atoms were relaxed in the fixed cell.", "Only the neutral defect was calculated, though in a crystal with a gap a charged one may cost less.", "An element's sites are numbered in the order in which the structure lists them.", "The remaining notes are on the crystal's structure and ground state.", "The gap in r²SCAN is typically 20 to 30% too narrow, by our tests."], "caution": "The crystal's structure or ground state is in some doubt; see the notes after the results.", "values": {"energy_to_exchange_two_nearby_atoms_eV": 3.9}, "structure": {"cell": {"a": 11.388, "b": 6.777, "c": 5.238}, "sites": [["Ca", "4a", 0, 0, 0], ["Ca", "4c", 0.2204, 0.25, 0.4923], ["Ge", "4c", 0.4039, 0.25, 0.9303], ["O", "4c", 0.0462, 0.25, 0.7125], ["O", "4c", 0.4072, 0.25, 0.2633], ["O", "8d", 0.1637, 0.5438, 0.2837]], "relaxed_in": "r²SCAN", "starting_structure": "a measured one from the Crystallography Open Database"}, "ground_state": {"method": "r²SCAN", "program": "dft", "energy_above_hull_meV_per_atom": 0, "magnetic_order": "none"}, "notes_on_the_results": {"notes": ["The cheapest pair is Ca1–Ge (3.02 Å), whose exchange takes 3.90 eV.", "The mean distance to the atoms that were nearest to each site goes from 2.36 to 1.99 Å with Ge on Ca1's site and from 1.77 to 2.21 Å with Ca on Ge's site. The distances that shorten by 0.4 Å or more, to under 3.6 Å, are 2 Ge–O from 2.36 to 1.81 Å, 1 Ca–O from 4.39 to 3.54 Å, 2 O–O from 3.83 to 2.75 Å, 1 O–O from 3.17 to 2.73 Å, 2 O–O from 3.44 to 2.91 Å and 2 O–O from 3.54 to 2.94 Å. Besides, 2 O move by 0.7 to 0.9 Å.", "The crystal's gap in r²SCAN is 4.32 eV, and the swap leaves 10.0 electrons in it, about 0.5 eV above the valence band. Further filled levels lie up to about 0.3 eV above the valence band.", "A learned potential (PET-OMat) gave DFT its first guess, and found no other low minimum by pushing the atoms around this pair, leaving aside any in which it goes back. A further pair was relaxed only with that potential, which puts Ca2–Ge (3.10 Å) higher, though it can misrank them.", "The remaining notes are on the crystal's structure and ground state.", "Learned potentials relaxed some other structures of this formula and put them higher, and DFT didn't calculate them, so one may still be lower."]}, "run_times": {"this_property": ["The learned potential PET-OMat, relaxations of a supercell with an antisite pair (112 atoms, 2 defect positions): 72 s on 16 vCPUs (Intel Xeon).", "r²SCAN relaxation in a fixed cell, 2 runs (112 atoms, 4 k-points): 4.2 min (5 steps) and 4.9 min (4 steps) on 16 vCPUs.", "r²SCAN single point, 3 runs (112 atoms): from 1.7 min (16 k-points) to 4.1 min (4 k-points, spin-polarised) on 16 vCPUs (AMD EPYC), summing to 9.8 min.", "r²SCAN single point, 2 runs (28 atoms): 8 s (16 k-points) and 22 s (64 k-points) on 4 vCPUs (AMD EPYC).", "Together these used 5.4 vCPU-hours.", "Its runs, timed or not, include those on the perfect crystal."]}}